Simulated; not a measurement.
{"formula": "Rb2Cr(SO4)2·6H2O", "space_group": "P2_1/c", "property": "magnetic ground state among collinear orders", "method": {"name": "r²SCAN+U (U = 1 eV on Cr)", "program": "dft", "known_error": "On oxides and halides with a U in our tests, it told rightly whether a magnet has a net moment or is an antiferromagnet in 158 of 184, missed measured ordered moments by 0.3 μB on average, and gave an order to 10 of 11 that really have none. Its competing phases and elements may have used any of our builds. Put on one zero, their energies agreed within 0.13 meV per atom in nine of ten, but about one magnetic run in fifty ended in another state."}, "notes": ["The moments are spins alone, and a site's is that within a sphere whose radius is about 0.4 of its atom's shortest bond.", "This is the lowest state found from six collinear starts.", "In our tests on oxides, the gap in r²SCAN with a U missed measured ones by 0.5 eV on average, and was about as often too wide as too narrow."], "caution": "Some of these results are doubtful; see the notes after them.", "values": {"magnetic_order": "ferromagnetic", "kind_of_order_is_decided_in_this_method": false, "net_moment_μB_per_formula_unit": 4.0, "magnetisation_T": 0.13, "site_moments_μB": {"Cr": 3.17}}, "structure": {"cell": {"a": 6.258, "b": 12.404, "c": 9.311, "beta": 104.83}, "sites": [["Rb", "4e", 0.3444, 0.1519, 0.6186], ["Cr", "2a", 0, 0, 0], ["H", "4e", 0.0186, 0.6972, 0.6771], ["H", "4e", 0.0833, 0.6063, 0.7962], ["H", "4e", 0.0866, 0.1225, 0.2392], ["H", "4e", 0.3186, 0.0903, 0.2086], ["H", "4e", 0.3222, 0.6447, 0.5322], ["H", "4e", 0.3376, 0.5654, 0.4023], ["S", "4e", 0.2787, 0.6357, 0.1096], ["O", "4e", 0.019, 0.1239, 0.7996], ["O", "4e", 0.0605, 0.6667, 0.1331], ["O", "4e", 0.1632, 0.1091, 0.1611], ["O", "4e", 0.2492, 0.5724, 0.9719], ["O", "4e", 0.2935, 0.57, 0.4965], ["O", "4e", 0.4017, 0.5684, 0.2369], ["O", "4e", 0.4112, 0.7339, 0.1029]], "relaxed_in": "r²SCAN+U (U = 1 eV on Cr)", "starting_structure": "a measured one from the Crystallography Open Database"}, "ground_state": {"method": "r²SCAN+U", "program": "dft", "energy_above_hull_meV_per_atom": 26}, "notes_on_the_results": {"notes": ["The lowest orders that were compared lie within 1 meV per magnetic atom of each other, so in this method the crystal would order only below about 10 K, if at all, unless other pairs of spins couple more strongly.", "The magnetic order is undecided, since the lowest states are too close to rank with confidence. One of them has opposed spins and no net moment, and the values are for another.", "The electrons with a U may settle in several states, and this is the lowest that a search found in this cell."]}}